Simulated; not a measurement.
{"formula": "GaGeSbSe", "space_group": "P3m1", "property": "piezoelectric response", "method": {"name": "r²SCAN+rVV10, from the Berry phases and stresses of strained cells, the Born charges and the vibrations at Γ, at 0 K, with the response to a field in r²SCAN", "program": "dft", "known_error": "In our tests of r²SCAN on three crystals like wurtzite, d₃₃ was 2 to 20% from the measured one, and a soft crystal's coefficients, or those whose electrons' and atoms' parts largely cancel, can be much further off."}, "notes": ["The coefficients are the independent ones of one domain, in Voigt's notation, with x along a and y in the plane of a and b. e is for a held strain, and d for a free crystal. Both change sign in the inverted crystal.", "The values leave out spin–orbit coupling."], "caution": "The crystal's structure or ground state is in some doubt; see the notes after the results.", "structure": {"cell": {"a": 3.956, "c": 8.052}, "sites": [["Ga", "1a", 0, 0, 0], ["Ge", "1a", 0, 0, 0.3001], ["Sb", "1b", "1/3", "2/3", 0.4577], ["Se", "1c", "2/3", "1/3", 0.8701]], "relaxed_in": "r²SCAN+rVV10", "starting_structure": "a calculated one from the Alexandria database"}, "values": {"largest_longitudinal_e_C_per_m2": 0.31, "largest_longitudinal_d_pC_per_N": 10.9, "largest_shear_d_pC_per_N": 13.0, "size_of_hydrostatic_d_pC_per_N": 4.1, "largest_longitudinal_g_mV_m_per_N": 124, "largest_thickness_coupling_k2_percent": 1.2, "largest_shear_thickness_coupling_k2_percent": 2.6, "largest_clamped_film_e31f_C_per_m2": 0.42, "largest_harvesting_figure_GPa": 1.7, "e_C_per_m2": {"e15": 0.02, "e22": 0.28, "e31": 0.23, "e33": -0.16}, "d_pC_per_N": {"d15": -3.1, "d22": 4.1, "d31": 3.4, "d33": -10.9}, "elastic_constants_GPa": {"C11": 95.6, "C12": 22.2, "C13": 15.4, "C33": 24.1, "C44": 11.1, "C14": -6.2}}, "ground_state": {"method": "r²SCAN+rVV10", "program": "dft", "energy_above_hull_meV_per_atom": 73, "magnetic_order": "none"}, "notes_on_the_results": {"notes": ["The longitudinal e is largest in size along (x, y, z) = (0.00, 0.97, 0.23), at +0.31 C/m². Of that, +0.63 comes from the electrons with the atoms held, and −0.32 from the atoms' shifts, to which the vibration at 189 cm⁻¹ (51% Ga and 48% Se, by kinetic energy) gives −0.36.", "A plate's most nearly longitudinal thickness vibration has a coupling k² of up to 1.2%, with the plate's normal along c. Along it, the static permittivity with the cell held is 9.5, and the stiffness against stretching is 24 GPa. A shear thickness vibration's k² is up to 2.6%, with the normal along (x, y, z) = (0.00, 0.45, 0.89). Its motion is along (x, y, z) = (0.00, −0.52, 0.85), with an e of 0.19 C/m² in size and a stiffness at zero field of 14.1 GPa. The static permittivity along that normal is 10.4.", "In a film that its substrate holds in the plane, the transverse coefficient e₃₁,f, which is the charge on its faces for a stretch in the plane, is up to 0.42 C/m² in size, with the film's normal along (x, y, z) = (0.00, −0.73, 0.69). With that normal, e₃₁,f is +0.42 C/m² for a stretch along (x, y, z) = (1.00, 0.00, 0.00), against −0.09 for one across that. Of the +0.42, +0.40 comes from the electrons with the atoms held, and +0.02 from the atoms' shifts. The harvesting figure e₃₁,f²/ε is up to 1.7 GPa, with the normal along (x, y, z) = (0.00, −0.63, 0.78), where e₃₁,f is 0.41 C/m² in size and the film's relative permittivity is 11.3.", "In size, the largest longitudinal d is 10.9 pC/N, along c. The largest voltage coefficient g of a plate with electrodes on its faces, which is d over the free crystal's permittivity, both along its normal, is 124 mV m/N, along c. The largest shear coefficient of any cut is 13.0 pC/N in size, with the field along (x, y, z) = (0.00, 0.67, 0.74), and the shear in a plane that contains the field. The hydrostatic coefficient, which is the polarisation that an equal pressure on all sides gives, is 4.1 pC/N in size. For a field along the polar axis, in whichever sense gives the larger result, the least of the three principal strain coefficients is −3.4 pC/N.", "The remaining notes are on the crystal's structure and ground state.", "In r²SCAN+rVV10, a gap as narrow as this crystal's is often half the real one, or less."]}, "run_times": {"this_property": ["r²SCAN+rVV10 finite-difference Γ-point phonons with their ground state (4 atoms, 450 k-points): 20 s on 16 vCPUs (AMD EPYC).", "r²SCAN DFPT permittivity and Born charges with their ground state (4 atoms, 450 k-points, 972-point k-mesh for the density and further k-points of its own for the field's response): 35 s on 16 vCPUs (AMD EPYC).", "r²SCAN+rVV10 single point with Berry-phase polarisation, 5 runs (4 atoms, 864 k-points): 22 to 44 s each on 4 vCPUs (Intel Xeon), summing to 3.3 min.", "Together these used 28 vCPU-minutes."]}}